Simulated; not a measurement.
{"formula": "LaSn2Te4", "space_group": "Cmcm", "property": "orbital make-up of the electronic states", "method": {"name": "r²SCAN+rVV10, with Löwdin's projections of the states", "program": "our DFT code", "known_error": "In our tests on 61 crystals, our DFT code and VASP agreed within 0.05 eV on a centre and 1 point on a share nine times in ten, but another choice of orbitals often changes a share by 10 to 60% of itself, and typically moves a centre by 0.1 eV, or by 0.3 for an early metal's d and 0.7 for a metal's p."}, "notes": ["Our DFT code projects the states on free atoms' orbitals, made orthogonal by Löwdin's method, and our own script averages over energy, so counts and shares are approximate.", "A shell's centre is the mean energy of the middle 80% of its filled states, over all its element's atoms, and its marks are the means around their 10% and 90% points. Its count includes its share of the bonds, so a formally empty shell has one too.", "Energies are from the Fermi level, and states are counted down to −12 eV, or −17 for La 5d, Sn 5s, Sn 5p, Te 5s and Te 5p. A shell may have gaps between its marks, so its centre is a mean and needn't be a level. Weight in a distant band can pull a mark far out, and the centre too.", "Densities of states are of both spins, and are converged to about 5%, except beside narrow peaks and in dips. Those at the Fermi level are averaged over about 0.1 eV, so beside a steep edge they take in its tail.", "The rest of the states lies in shells that aren't named, such as most elements' outer s, or in no orbital, as between the atoms. Most metals' empty p shells aren't projected on, so their neighbours' counts and shares take in part of that weight.", "The d shell of La is wide enough to take in part of the neighbours' states, so its weight in the filled states and at the Fermi level can be too high.", "The f shell of La is empty in the free atom, so its count is mixed in from other states, and its weight in the filled states and at the Fermi level depends much on the projection.", "These states are calculated without spin–orbit coupling, which would split Sn 5p and Te 5p."], "structure": {"cell": {"a": 4.38, "b": 14.453, "c": 14.675}, "sites": [["La", "4c", 0, 0.1044, 0.25], ["Sn", "8f", 0, 0.3649, 0.0603], ["Te", "4a", 0, 0, 0], ["Te", "4c", 0, 0.4446, 0.25], ["Te", "8f", 0, 0.2777, 0.6265]], "relaxed_in": "r²SCAN+rVV10", "starting_structure": "a calculated one from the Alexandria database"}, "values": {"filled_shells": {"La 5d": {"electrons_per_atom": 1.9, "centre_eV": null, "lower_mark_eV": null, "upper_mark_eV": -0.7}, "La 4f": {"electrons_per_atom": 0.2, "centre_eV": -1.5, "lower_mark_eV": -4.4, "upper_mark_eV": -0.2}, "Sn 5s": {"electrons_per_atom": 1.8, "centre_eV": -6.29, "lower_mark_eV": -10.1, "upper_mark_eV": -0.7}, "Sn 5p": {"electrons_per_atom": 2.0, "centre_eV": null, "lower_mark_eV": null, "upper_mark_eV": -1.6}, "Te 5s": {"electrons_per_atom": 1.7, "centre_eV": -11.04, "lower_mark_eV": -11.8, "upper_mark_eV": -8.1}, "Te 5p": {"electrons_per_atom": 4.4, "centre_eV": -2.41, "lower_mark_eV": -5.1, "upper_mark_eV": -0.8}}, "states_at_the_fermi_level_per_eV_per_atom": 0.47, "mean_states_per_eV_per_atom_in_ranges_from_the_fermi_level": {"−1.5 to 0 eV": 0.61, "−0.3 to 0 eV": 0.52, "0 to 0.3 eV": 0.35, "0 to 1.5 eV": 0.12}, "shares_at_the_fermi_level_percent": {"Te 5p": 58, "Sn 5s": 19, "La 5d": 8, "Sn 5p": 8, "La 4f": 3, "Te 5s": 1, "the rest": 3}, "states_at_the_fermi_level_per_eV_per_atom_of_its_element": {"La 5d": 0.27, "La 4f": 0.094, "Sn 5s": 0.32, "Sn 5p": 0.13, "Te 5s": 0.012, "Te 5p": 0.47}}, "ground_state": {"method": "r²SCAN+rVV10", "program": "our DFT code", "energy_above_hull_meV_per_atom": 93, "magnetic_order": "none"}, "notes_on_the_results": {"notes": ["Part of La 5d lies far down, among the s bands, which pull its lower mark down to −9.0 eV, and can pull its centre too, which comes out at −2.66 eV, so neither is given as a value.", "Part of Sn 5p lies far down, among the s bands, which pull its lower mark down to −11.1 eV, and can pull its centre too, which comes out at −4.18 eV, so neither is given as a value.", "Within 1.5 eV of the Fermi level the density of states, per eV and atom and averaged over about 0.1 eV, is highest (1.07) at −1.35 eV. Unaveraged, it is under 0.002, as in a gap or a very light band, from about +0.77 to +1.07 eV."]}, "run_times": {"this_property": ["Our DFT code, r²SCAN+rVV10 single point with density of states (14 atoms, 243 k-points, 1,280-point k-mesh for the density of states): 2.3 min on 16 vCPUs (Intel Xeon)."]}}